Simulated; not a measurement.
{"formula": "Ba2MgGe2O7", "space_group": "P-42_1m", "property": "Seebeck coefficient against doping and temperature", "of": {"carriers": "electrons"}, "method": {"name": "Boltzmann equation at a constant relaxation time, on r²SCAN's bands with spin–orbit coupling", "program": "The DFT code and BoltzTraP2 26.3.1", "known_error": "In our only tests with gaps over 1 eV in r²SCAN, on three oxides and TiCoSb, whose gaps reach 2.2 eV, it fell short of all 14 measured coefficients, typically by a third. Our checks add no k-points between the lines that a note describes, so a value can occasionally be off by several times what they show, above all where many bands cross near an edge, as in a supercell."}, "notes": ["Each mass is that of one parabolic band with as many electrons and the same conductivity or Seebeck coefficient.", "The values without an axis are for grains of all orientations side by side.", "While one sign of carrier conducts, the coefficient depends on how the relaxation time changes with energy, and not on its length. The second set of values has scattering in proportion to the density of states, which in doped crystals missed measurements by more, nearly always falling short, and sometimes had the wrong sign.", "The highest power factor is sought among the dopings of 10¹⁷ to 10²¹ per cm³ that give the coefficient the carriers' own sign, and leave the Fermi level within 0.5 eV of the gap.", "Doping only moves the Fermi level in the static crystal's bands, which is crude at 10²¹ per cm³. Phonon drag and polarons are left out, and whether the crystal can be so doped or so heated isn't calculated.", "The remaining notes are on the crystal's structure and ground state.", "The gap in r²SCAN is typically 20 to 30% too narrow, by our tests."], "caution": "Some of these results are doubtful; see the notes after them.", "structure": {"cell": {"a": 8.388, "c": 5.562}, "sites": [["Ba", "4e", 0.1651, 0.6651, 0.4911], ["Mg", "2a", 0, 0, 0], ["Ge", "4e", 0.3589, 0.8589, 0.0421], ["O", "2c", 0, 0.5, 0.8394], ["O", "4e", 0.3612, 0.8612, 0.7315], ["O", "8f", 0.0792, 0.1829, 0.8142]], "relaxed_in": "r²SCAN", "starting_structure": "a calculated one from the Materials Project"}, "values": {"net_doping_per_cm3": [1e+18, 1e+19, 1e+20, 1e+21], "seebeck_coefficient_microvolt_per_K": {"300 K": [-382, -193, -58, null], "600 K": [-472, -277, -109, null], "900 K": [-526, -329, -149, null]}, "seebeck_coefficient_with_scattering_by_density_of_states_microvolt_per_K": {"300 K": [-337, -153, -36, null], "600 K": [-424, -231, -73, null], "900 K": [-475, -280, -106, null]}, "seebeck_coefficient_by_axis_microvolt_per_K": {"a": {"300 K": [-382, -193, -59, null], "600 K": [-472, -278, -110, null], "900 K": [-526, -330, -150, null]}, "c": {"300 K": [-382, -193, -58, null], "600 K": [-472, -277, -109, null], "900 K": [-525, -328, -148, null]}}, "conductivity_over_relaxation_time_1e18_per_ohm_m_s": {"300 K": [0.066, 0.65, 6.2, null], "600 K": [0.064, 0.64, 6.1, null], "900 K": [0.062, 0.62, 5.9, null]}, "conductivity_over_relaxation_time_by_axis_1e18_per_ohm_m_s": {"a": {"300 K": [0.068, 0.67, 6.4, null], "600 K": [0.066, 0.65, 6.2, null], "900 K": [0.064, 0.63, 6.1, null]}, "c": {"300 K": [0.063, 0.62, 5.8, null], "600 K": [0.06, 0.6, 5.7, null], "900 K": [0.058, 0.58, 5.6, null]}}, "fermi_level_above_the_conduction_band_bottom_eV": {"300 K": [-0.05, 0.02, 0.18, null], "600 K": [-0.15, -0.03, 0.17, null], "900 K": [-0.28, -0.1, 0.14, null]}, "conductivity_mass_in_electron_masses": {"300 K": [0.43, 0.43, 0.46, null], "600 K": [0.44, 0.44, 0.46, null], "900 K": [0.46, 0.46, 0.48, null]}, "seebeck_mass_in_electron_masses": {"300 K": [0.42, 0.42, 0.43, null], "600 K": [0.42, 0.42, 0.43, null], "900 K": [0.43, 0.43, 0.44, null]}, "highest_power_factor_over_relaxation_time_1e10_W_per_m_K2_s": {"300 K": 2.7, "600 K": 7.4, "900 K": 13}, "doping_at_that_power_factor_per_cm3": {"300 K": 3e+19, "600 K": 7e+19, "900 K": 1e+20}, "seebeck_coefficient_at_that_power_factor_microvolt_per_K": {"300 K": -128, "600 K": -135, "900 K": -136}, "gap_of_these_bands_eV": 4.4}, "ground_state": {"method": "r²SCAN", "program": "dft", "energy_above_hull_meV_per_atom": 0, "magnetic_order": "none"}, "notes_on_the_results": {"notes": ["The bands have a gap of 4.40 eV, against a gap of 4.41 eV without spin–orbit coupling.", "Within 0.3 eV of their bottom, the conduction bands have minima at Γ (one valley).", "The sums count the calculated bands' states within 1.2 eV of the band edges, with BoltzTraP2's limit on the Fermi function's argument (fd._FD_XMAX) set to 60. For the second set, our script finds the mean squared velocity at each energy in bins of 0.005 meV, on up to eight randomly shifted k-meshes.", "BoltzTraP2 interpolated the bands from 229 k-points that symmetry leaves distinct, and misses further points near the edges by about 2 meV. The crystal's lattice planes lie up to 8.4 Å apart, so each k-point near a band edge was put on a line of 20 across the zone, at right angles to those planes. As a check, the sums were repeated with lines of half as many, with other random shifts. That changes the given tables of Seebeck coefficients and conductivities by 2% or less, with a coefficient's size taken as at least 86 μV/K and at most 500.", "A null Seebeck coefficient at one doping is where the Fermi level would lie over 0.5 eV beyond the gap, which wasn't calculated."]}, "run_times": {"this_property": ["r²SCAN+SOC single point with band energies, 3 runs (24 atoms, 24 k-points): from 24 s (bands at 5 k-points) to 73 s (bands at 57 k-points) on 16 vCPUs, summing to 2.2 min.", "r²SCAN+SOC single point with band energies (24 atoms, 24 k-points, bands at 189 k-points): 3.9 min on 16 vCPUs (Intel Xeon).", "BoltzTraP2, band interpolation and Boltzmann transport, 2 runs (24 atoms, 46 bands): 54 s (229 irreducible k-points) and 59 s (125 irreducible k-points) on 4 vCPUs (AMD EPYC).", "BoltzTraP2, band interpolation and search for valleys (24 atoms, 46 bands, 46 irreducible k-points): 4 s on 4 vCPUs (AMD EPYC).", "Together these used 1.7 vCPU-hours."]}}